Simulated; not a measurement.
{"formula": "Sr8P5F", "space_group": "I-4", "property": "electronic permittivity and Born charges", "method": {"name": "HSE06 perturbation theory, with the ions held, on the structure from r²SCAN+rVV10", "program": "dft", "known_error": "In our tests of HSE06 on 19 crystals without moments, the electronic permittivity was typically 2% from the measured one, and at worst 35% too low."}, "notes": ["The indices and the reflectance, at normal incidence, hold well below the gap and above the vibrations, and the polarisability is by Clausius and Mossotti's relation. A single permittivity is a mean over directions, and the single index and the reflectance follow from the mean electronic permittivity. The principal indices are listed lowest first, and the birefringence is their spread.", "Tensors have x along a and y in the plane of a and b, and a Born tensor is that of the atom at its site's listed position, with a row for each direction of the field. An element's sites are numbered in the structure's order.", "The remaining notes are on the crystal's structure and ground state.", "The gap in r²SCAN+rVV10 is typically 20 to 30% too narrow, by our tests."], "caution": "Some of these results are doubtful; see the notes after them.", "structure": {"cell": {"a": 9.104, "c": 9.268}, "sites": [["Sr", "8g", 0.0632, 0.1873, 0.3035], ["Sr", "8g", 0.0734, 0.311, 0.9264], ["P", "2a", 0, 0, 0], ["P", "8g", 0.1309, 0.2501, 0.6169], ["F", "2c", 0, 0.5, 0.25]], "relaxed_in": "r²SCAN+rVV10", "starting_structure": "a calculated one from the Alexandria database"}, "values": {"electronic_permittivity": 6.46, "refractive_index": 2.54, "principal_refractive_indices": [2.519, 2.519, 2.583], "birefringence": 0.064, "reflectance_below_the_gap": 0.189, "electronic_polarisability_Å3_per_formula_unit": 59.2, "electronic_permittivity_tensor": [[6.35, 0, 0], [0, 6.35, 0], [0, 0, 6.67]], "born_charges_e": [{"site": "Sr1", "mean": 2.34, "tensor": [[2.54, 0.02, -0.1], [0.01, 1.79, 0.23], [-0.07, 0.29, 2.67]]}, {"site": "Sr2", "mean": 2.09, "tensor": [[2.22, 0.25, 0.22], [0.31, 2.18, -0.32], [0.23, -0.33, 1.87]]}, {"site": "P1", "mean": -3.29, "tensor": [[-3.22, -0.08, 0], [0.08, -3.22, 0], [0, 0, -3.43]]}, {"site": "P2", "mean": -3.13, "tensor": [[-2.98, -0.15, 0.2], [-0.19, -3.18, -0.15], [0.11, -0.07, -3.23]]}, {"site": "F", "mean": -1.92, "tensor": [[-1.96, 0.07, 0], [-0.07, -1.96, 0], [0, 0, -1.83]]}]}, "ground_state": {"method": "r²SCAN+rVV10", "program": "dft", "energy_above_hull_meV_per_atom": 49, "magnetic_order": "none"}, "notes_on_the_results": {"notes": ["Where the gap without exact exchange is narrow or closed, as it is here, HSE06's electronic permittivity can be far off.", "The structure's stability wasn't tested in HSE06. In r²SCAN+rVV10 a vibration at Γ is imaginary, at 90i cm⁻¹."]}, "run_times": {"this_property": ["HSE06 single point (14 atoms, 3×3×3 k-mesh): 27 s on 16 vCPUs (Intel Xeon).", "HSE06 DFPT permittivity and Born charges with their ground state (14 atoms, 3×3×3 k-mesh, further k-points of its own for the field's response): 3.2 min on 32 vCPUs (Intel Xeon).", "Together these used 1.8 vCPU-hours."]}}